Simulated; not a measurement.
{"material": "HfGa", "space_group": "Pbcm (57)", "method": "Plane-wave PAW DFT in our DFT code, on a perfect, fully ordered crystal, which may really be disordered, or stable only at another pressure or temperature. The main method, r²SCAN, relaxed it at 0 K within its space group, and searched its primitive cell for a lower electronic or magnetic state. Its Fermi surface is in r²SCAN, PBEsol, LAK (the meta-GGA of Lebeda, Aschebrock and Kümmel), HSE06 and r²SCAN with spin–orbit coupling, all from that structure and any moments, with no further search. Spin–orbit coupling is left out unless it's named. The interpolated bands were cut into sheets at a row of energies, for a thermal mean at 295 K, and Chambers's formula was summed over the electrons' semiclassical orbits on them, without magnetic breakdown. Except in any section on phonons, the scattering isn't calculated. Every state is assumed to have either the same mean free path λ or the same relaxation time, whose size then cancels from the weak-field Hall coefficient. In PBEsol and r²SCAN with spin–orbit coupling the sheets are the program's coarser ones, since the run with the usual ones failed. The Hall tensors for assumed scattering in PBEsol and r²SCAN with spin–orbit coupling, at 295 K, and any bands' parts of them, come instead from further runs, in which our own code summed the weak-field limit of Chambers's formula over the sheets' triangles, with no orbits. Those sheets were cut at the usual accuracy.", "definitions": "The Hall tensor R is that of E = (R B) × J, and is negative for electrons. Its mean is a third of its trace. The Hall density is 1/|eR|, from that mean, and counts the carriers only for a single round pocket. ρλ is the resistivity times an equal path, and its mean is that of the mean conductivity. The Hall mobility is the size of the mean R over the mean resistivity, so in an anisotropic metal it mixes directions. It's left out where the anisotropy is extreme, or puts it above the mobility for every choice of axes. The ballistic conductance is per area of the named plane. x lies along a, y in the plane of a and b, and z at right angles to both.", "tests": "Our tests, as shares of a Hall tensor's largest component (or of 0.5e-10 m³/C, if that is more), for assumed scattering: in the main method, finer meshes and sheets moved about 4,000 metals' tensors at 0 K by a median 0.3%, about one in 100 by over 10%, and the worst by 56%. Our own sum over the triangles stands in for the orbits where the usual sheets failed, where ρλ differs over tenfold between directions, or where the tensors at 0 and 295 K lie very far apart. In PBEsol, VASP with BoltzTraP2 repeated 131 cells of up to 8 atoms within a median 2.5% for equal paths and 5% for equal times, though a tenth were over about 20% off, and the worst 73%. The finer settings moved the mean transverse magnetoresistance at 100 T nm by a median 0.3% of itself and up to 20%, where it's over 0.001%. HSE06's k-mesh is twice as coarse as the others', and neither it nor the phonons' meshes were tested.", "lab_check": "Our Hall coefficients missed their lab check, which was fixed beforehand for equal paths. In 15 nonmagnetic compounds at room temperature, two of them silicides and none an aluminide, the main method's differed from the measured ones by a median 59%, with one sign wrong, and 5 of 14 elements' signs were wrong too. For equal times the compounds' differed by 57%, with no sign wrong. With the phonons' own scattering they differed by 39%, with no sign wrong, in the 14 that gave a value. Most of the measurements are of films or were read off figures, and three doubtful ones were left out. Other studies of three of our worst misses, which we looked for only afterwards, differ from those used by up to tenfold and lie nearer to ours, so these figures may overstate our errors up to twofold.", "series": ["The Ga–Hf system: Hall coefficients"], "doubts": ["Some of these results are doubtful; see the notes after them."], "with_the_phonons'_scattering": "Its phonons weren't calculated, so its stability is unchecked too.", "Hall_coefficient_at_295_K_for_assumed_scattering_1e-10_m3_C": {"r²SCAN": {"equal_mean_free_paths": {"field along a": -4.72, "field along b": 1.34, "field along c": -10.2, "mean": -4.51}, "equal_relaxation_times": {"field along a": -5.98, "field along b": 2.75, "field along c": -3.98, "mean": -2.4}}, "PBEsol": {"equal_mean_free_paths": {"field along a": -5.02, "field along b": -0.798, "field along c": -9.43, "mean": -5.08}, "equal_relaxation_times": {"field along a": -6.36, "field along b": 2.39, "field along c": -3.63, "mean": -2.53}}, "LAK": {"equal_mean_free_paths": {"field along a": -3.76, "field along b": -1.08, "field along c": -9.6, "mean": -4.81}, "equal_relaxation_times": {"field along a": -5.83, "field along b": 1.49, "field along c": -3.63, "mean": -2.66}}, "HSE06": {"equal_mean_free_paths": {"field along a": -4.62, "field along b": 4.73, "field along c": -11.0, "mean": -3.62}, "equal_relaxation_times": {"field along a": -6.25, "field along b": 4.2, "field along c": -5.87, "mean": -2.64}}, "r²SCAN with spin–orbit coupling": {"equal_mean_free_paths": {"field along a": -4.24, "field along b": -0.171, "field along c": -10.1, "mean": -4.84}, "equal_relaxation_times": {"field along a": -5.81, "field along b": 2.04, "field along c": -2.3, "mean": -2.02}}}, "its_mean_for_equal_paths": {"sign": "All 5 methods with a value have it negative, though they share that assumption.", "range_across_methods_1e-10_m3_C": 1.46, "as_percent_of_their_mean_size": 32.0}, "from_that_mean": {"r²SCAN": {"sign": "as of electrons", "Hall_density_1e22_per_cm3": 1.38, "Hall_density_per_atom": 0.253, "Hall_mobility_for_each_nm_of_path_cm2_V_s": 1.52}, "PBEsol": {"sign": "as of electrons", "Hall_density_1e22_per_cm3": 1.23, "Hall_density_per_atom": 0.224, "Hall_mobility_for_each_nm_of_path_cm2_V_s": 1.77}, "LAK": {"sign": "as of electrons", "Hall_density_1e22_per_cm3": 1.3, "Hall_density_per_atom": 0.237, "Hall_mobility_for_each_nm_of_path_cm2_V_s": 1.65}, "HSE06": {"sign": "as of electrons", "Hall_density_1e22_per_cm3": 1.72, "Hall_density_per_atom": 0.315, "Hall_mobility_for_each_nm_of_path_cm2_V_s": 1.17}, "r²SCAN with spin–orbit coupling": {"sign": "as of electrons", "Hall_density_1e22_per_cm3": 1.29, "Hall_density_per_atom": 0.236, "Hall_mobility_for_each_nm_of_path_cm2_V_s": 1.61}}, "by_band_in_r²SCAN_for_equal_paths": {"about": "The bands near the Fermi level, upwards in energy, but for those with next to no part. Two that a screw axis sticks together on a face of the zone count as one.", "bands": [{"percent_of_the_conductivity": 50.1, "part_of_the_mean_Hall_coefficient_1e-10_m3_C": 1.53}, {"percent_of_the_conductivity": 49.8, "part_of_the_mean_Hall_coefficient_1e-10_m3_C": -5.95}, {"percent_of_the_conductivity": 0.1, "part_of_the_mean_Hall_coefficient_1e-10_m3_C": -0.085}]}, "magnetoresistance": {"about": "The rise of the resistivity in a field, in % and to no finer than 0.001, for equal paths. It depends only on the field times the path. A mean is over fields and currents along x, y and z. These values have no lab check.", "transverse_mean": {"r²SCAN": {"100 T nm": 2.7, "1000 T nm": 65.0}, "PBEsol": {"100 T nm": 2.8, "1000 T nm": 62.0}, "LAK": {"100 T nm": 2.4, "1000 T nm": 62.0}, "HSE06": {"100 T nm": 2.8, "1000 T nm": 73.0}, "r²SCAN with spin–orbit coupling": {"100 T nm": 2.8, "1000 T nm": 66.0}}, "longitudinal_mean": {"r²SCAN": {"100 T nm": 1.2, "1000 T nm": 19.0}, "PBEsol": {"100 T nm": 1.2, "1000 T nm": 16.0}, "LAK": {"100 T nm": 1.1, "1000 T nm": 17.0}, "HSE06": {"100 T nm": 1.4, "1000 T nm": 24.0}, "r²SCAN with spin–orbit coupling": {"100 T nm": 0.97, "1000 T nm": 14.0}}, "in_r²SCAN_at_100_T_nm": {"field along x": {"current along x": 2.6, "current along y": 2.6, "current along z": 1.9}, "field along y": {"current along x": 6.5, "current along y": 0.64, "current along z": 1.3}, "field along z": {"current along x": 3.5, "current along y": 0.52, "current along z": 0.45}}}, "Fermi_surface": {"r²SCAN": {"rho_lambda_1e-16_ohm_m2": {"along a": 84.3, "along b": 30.3, "along c": 17.8, "mean": 29.7}, "mean_speed_1e5_m_s": 3.29, "ballistic_conductance_1e15_S_m2": {"(001)": 0.342, "(100)": 0.114, "(010)": 0.247, "(110)": 0.207, "(101)": 0.308, "(011)": 0.319, "(111)": 0.294}}, "PBEsol": {"rho_lambda_1e-16_ohm_m2": {"along a": 66.4, "along b": 32.9, "along c": 17.0, "mean": 28.7}, "mean_speed_1e5_m_s": 2.95, "ballistic_conductance_1e15_S_m2": {"(001)": 0.357, "(100)": 0.134, "(010)": 0.236, "(110)": 0.211, "(101)": 0.324, "(011)": 0.328, "(111)": 0.305}}, "LAK": {"rho_lambda_1e-16_ohm_m2": {"along a": 79.8, "along b": 28.0, "along c": 18.2, "mean": 29.1}, "mean_speed_1e5_m_s": 3.45, "ballistic_conductance_1e15_S_m2": {"(001)": 0.338, "(100)": 0.117, "(010)": 0.261, "(110)": 0.219, "(101)": 0.307, "(011)": 0.319, "(111)": 0.295}}, "HSE06": {"rho_lambda_1e-16_ohm_m2": {"along a": 121.0, "along b": 28.8, "along c": 18.4, "mean": 30.9}, "mean_speed_1e5_m_s": 4.03, "ballistic_conductance_1e15_S_m2": {"(001)": 0.331, "(100)": 0.093, "(010)": 0.254, "(110)": 0.202, "(101)": 0.293, "(011)": 0.311, "(111)": 0.282}}, "r²SCAN with spin–orbit coupling": {"rho_lambda_1e-16_ohm_m2": {"along a": 88.9, "along b": 30.7, "along c": 17.9, "mean": 30.1}, "mean_speed_1e5_m_s": 3.21, "ballistic_conductance_1e15_S_m2": {"(001)": 0.338, "(100)": 0.108, "(010)": 0.243, "(110)": 0.202, "(101)": 0.305, "(011)": 0.316, "(111)": 0.291}}}, "at_0_K": {"Hall_coefficient_1e-10_m3_C": {"r²SCAN": {"equal_mean_free_paths": {"field along a": -4.09, "field along b": 5.73, "field along c": -11.8, "mean": -3.38}, "equal_relaxation_times": {"field along a": -5.67, "field along b": 4.75, "field along c": -3.68, "mean": -1.53}}}, "largest_change_of_a_component_with_finer_meshes_and_sheets_in_r²SCAN": {"equal_mean_free_paths": {"1e-10_m3_C": 0.026, "percent_of_the_largest_component": 0.2}, "equal_relaxation_times": {"1e-10_m3_C": 0.056, "percent_of_the_largest_component": 1.0}}}, "copper_calculated_likewise": {"Hall_coefficient_at_295_K_1e-10_m3_C": {"with_the_phonons'_scattering": {"r²SCAN": -0.399, "PBEsol": -0.389, "RPBE": -0.477}, "equal_mean_free_paths": {"r²SCAN": -0.357, "PBEsol": -0.358, "LAK": -0.35, "HSE06": -0.375}, "equal_relaxation_times": {"r²SCAN": -0.452, "PBEsol": -0.453, "LAK": -0.444, "HSE06": -0.472}}, "transverse_magnetoresistance_at_100_T_nm_percent": {"r²SCAN": 0.027, "PBEsol": 0.027, "LAK": 0.027, "HSE06": 0.028}}, "structure_in_r²SCAN": {"conventional_cell": {"lengths_A": [9.1506, 8.5004, 5.6396], "angles_deg": [90.0, 90.0, 90.0]}, "primitive_vectors_A": [[9.1506, 0.0, 0.0], [0.0, 8.5004, 0.0], [0.0, 0.0, 5.6396]], "fractional_sites": [["Hf", 0.111, 0.25, 0.0], ["Hf", 0.889, 0.75, 0.5], ["Hf", 0.889, 0.75, 0.0], ["Hf", 0.111, 0.25, 0.5], ["Hf", 0.194, 0.6348, 0.25], ["Hf", 0.806, 0.3652, 0.75], ["Hf", 0.806, 0.1348, 0.25], ["Hf", 0.194, 0.8652, 0.75], ["Hf", 0.3831, 0.026, 0.25], ["Hf", 0.6169, 0.974, 0.75], ["Hf", 0.6169, 0.526, 0.25], ["Hf", 0.3831, 0.474, 0.75], ["Ga", 0.5643, 0.25, 0.0], ["Ga", 0.4357, 0.75, 0.5], ["Ga", 0.4357, 0.75, 0.0], ["Ga", 0.5643, 0.25, 0.5], ["Ga", 0.0867, 0.9509, 0.25], ["Ga", 0.9133, 0.0491, 0.75], ["Ga", 0.9133, 0.4509, 0.25], ["Ga", 0.0867, 0.5491, 0.75], ["Ga", 0.3496, 0.3656, 0.25], ["Ga", 0.6504, 0.6344, 0.75], ["Ga", 0.6504, 0.8656, 0.25], ["Ga", 0.3496, 0.1344, 0.75]]}, "notes_on_the_results": {"doubts": ["In HSE06 the program warned of a possible lower state, with a gap or unpaired spins, though true metals can get that warning too. None was searched for.", "In r²SCAN its ρλ differs 4.7-fold between directions, so a polycrystal's Hall coefficient can lie far from this mean."]}, "run_times": ["r²SCAN relaxation of the crystal, with a search for lower electronic states, in our DFT code (24 atoms): 414 s on 32 vCPUs (AMD EPYC).", "r²SCAN Fermi sheets at 295 K, with their orbits in a magnetic field, in our DFT code (24 atoms): 2,315 s on 16 vCPUs (Intel Xeon).", "r²SCAN Fermi sheets at 0 K, with their orbits in a magnetic field, in our DFT code, 2 runs (24 atoms): 165 to 219 s each on 16 vCPUs (AMD EPYC 9R45, Intel Xeon).", "PBEsol Fermi sheets at 295 K, with their orbits in a magnetic field, in our DFT code, in which at least one calculation stopped for want of memory: 1,956 s on 16 vCPUs (Intel Xeon).", "PBEsol Fermi sheets at 295 K, with their orbits in a magnetic field, in our DFT code (24 atoms): 167 s on 16 vCPUs (Intel Xeon).", "LAK Fermi sheets at 295 K, with their orbits in a magnetic field, in our DFT code (24 atoms): 923 s on 16 vCPUs (AMD EPYC).", "HSE06 Fermi sheets at 295 K, with their orbits in a magnetic field, in our DFT code (24 atoms): 520 s on 16 vCPUs (Intel Xeon).", "r²SCAN with spin–orbit coupling Fermi sheets at 295 K, with their orbits in a magnetic field, in our DFT code, in which at least one calculation stopped for want of memory: 1,195 s on 16 vCPUs (Intel Xeon).", "r²SCAN with spin–orbit coupling Fermi sheets at 295 K, with their orbits in a magnetic field, in our DFT code (24 atoms): 811 s on 16 vCPUs (Intel Xeon).", "PBEsol Fermi sheets at 295 K, for the sum over their triangles, in our DFT code, 2 runs (24 atoms): 154 to 1,145 s each on 16 vCPUs (AMD EPYC).", "r²SCAN with spin–orbit coupling Fermi sheets at 295 K, for the sum over their triangles, in our DFT code, in which at least one calculation stopped for want of memory: 244 s on 16 vCPUs (AMD EPYC).", "r²SCAN with spin–orbit coupling Fermi sheets at 295 K, for the sum over their triangles, in our DFT code (24 atoms): 5,815 s on 32 vCPUs (Intel Xeon)."]}